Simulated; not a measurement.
{"material": "amorphous Y₀.₉Si₀.₁O₁.₅₅ on monolayer MoS₂", "family": "amorphous insulators on monolayer channels", "design": {"channel": "MoS2", "host": "Y", "guest": "Si", "share": 0.1, "nitrogen": 0}, "what": "one periodic stack of amorphous Y₀.₉Si₀.₁O₁.₅₅ and monolayer MoS₂, with two interfaces", "formula": "Mo12Y38H8O69S24Si4", "method": "A stack is periodic, with one perfect trigonal prismatic sheet of 12 formula units between the two faces of a film of the insulator. The film was melted and quenched alone by the learned potential PET-MAD, with every mass set to 25 u, and four hydrogens on each face, which extra anions balance (two H₂O in an oxide). Restraints kept it within 21 Å, the anions apart, and each hydrogen on an anion near its face. That potential, with D3's dispersion, laid the sheet on the film and set the stack's height. Then r²SCAN+rVV10 relaxed its atoms for up to about eight steps at Γ, and r²SCAN at one other k-point lined up the sheet and the film's middle by the potentials at their atoms. The insulator's edges are medians over 6 cells of the glass alone, which PET-MAD quenched and r²SCAN relaxed. They are from PBE0 with 1/ε∞ of exact exchange, in one snapshot of PET-MAD's zero-point and 300 K vibrations. The sheet is cut from the 2H crystal, as r²SCAN+rVV10 relaxes that. Its edges are the free sheet's in HSE06, each moved as spin–orbit coupling moves r²SCAN's. The code is our DFT code, but for the crystal, the spin–orbit shifts and the glass's ε∞, which are VASP's.", "check_against_measurements": {"summary": "This method failed its check, against 20 barriers for holes by photoemission on MoS₂ and WS₂ of one or more layers. A change of insulator was 1.31 eV off (root mean square), where 0.5 was allowed and predicting no change gives 1.28. The values were 1.0 eV off, and the worst, one each of TiO₂ and ZnO, 2.5 eV. Three changes of channel on silica were 0.95 eV off, against 0.57. Six conduction edges by internal photoemission were from 0.4 eV too low to 1.4 eV too high. These figures are from before hydrogen was tethered to the anions in the melt. The channel's gap, which the barrier for electrons subtracts, is unchecked, as are the density, the permittivity and the bonds.", "properties": {}}, "caveats": ["The barriers rest on the dipoles of the film's faces, which the potential and the assumed amount of hydrogen set, and the standard errors leave that out. The potential feels no long-range field, and nothing keeps a film unpolarised. So a stack's barriers are for the film's middle, between faces whose own can differ by 2 eV. An insulator that is grown on a sheet may meet it quite differently, and its screening of the sheet's gap isn't included.", "A stack has a gap if r²SCAN gives it over 0.3 eV at its one k-point. The others are averaged in, and the mean is unsound if they are the majority.", "By our own rule, a cell is partly crystallised if its cations' strongest Bragg peak is over half a perfect crystal's. Glassy ones have 0.15 to 0.4 of it, and some lie between.", "The hybrid's gaps of these glasses can miss those of real films by about 2 eV either way. Silica's is 9.9 eV against a measured 8.9 (Afanas'ev and Stesmans, 2000).", "The quick quench leaves defects in some films, such as molecules of water, or silicon with under four anions."], "this_stack": {"electron_barrier_ev": 3.56, "hole_barrier_ev": 0.378, "r2scan_gap_at_one_k_point_ev": 0.59}, "mean_of_all_stacks": {"electron_barrier_ev": 3.695, "hole_barrier_ev": 0.24, "percent_with_a_gap": 100.0}, "partly_crystallised": false, "strongest_bragg_peak_of_the_cations": 0.31, "closest_pair_across_without_hydrogen": {"atoms": "S–O", "angstrom": 3.17}, "hydrogens_on_no_anion": 0, "oxygens_with_two_or_more_hydrogens": 0, "silicons_with_under_four_anions": 0, "quench_ps": 14.4, "structure_from_learned_potential": {"lattice_angstrom": [[11.0, 0.0, 0.0], [-5.5, 9.526, 0.0], [0.0, 0.0, 25.8]], "sites_fractional": [["Mo", 0.1576, 0.6617, 0.0418], ["S", 0.8253, 0.3282, 0.9809], ["S", 0.8248, 0.3292, 0.1015], ["Mo", 0.3264, 0.9982, 0.0422], ["S", 0.9927, 0.662, 0.981], ["S", 0.9912, 0.6615, 0.1017], ["Mo", 0.1591, 0.1627, 0.0416], ["S", 0.8261, 0.8295, 0.9813], ["S", 0.8253, 0.8284, 0.101], ["Mo", 0.3264, 0.4954, 0.0417], ["S", 0.9923, 0.1628, 0.9813], ["S", 0.9922, 0.1628, 0.1019], ["Mo", 0.4939, 0.8292, 0.0422], ["S", 0.1577, 0.4943, 0.9823], ["S", 0.1585, 0.4955, 0.1019], ["Mo", 0.4924, 0.3289, 0.0407], ["S", 0.16, 0.9955, 0.9817], ["S", 0.1587, 0.9962, 0.1021], ["Mo", 0.6592, 0.6615, 0.0413], ["S", 0.3253, 0.3292, 0.9809], ["S", 0.3269, 0.3295, 0.1016], ["Mo", 0.826, 0.9962, 0.0413], ["S", 0.4939, 0.663, 0.9818], ["S", 0.4933, 0.6622, 0.102], ["Mo", 0.6587, 0.1627, 0.0412], ["S", 0.3265, 0.8315, 0.9831], ["S", 0.3257, 0.8298, 0.1019], ["Mo", 0.8252, 0.495, 0.0408], ["S", 0.4914, 0.1613, 0.9809], ["S", 0.4934, 0.1644, 0.1016], ["Mo", 0.9926, 0.8284, 0.0415], ["S", 0.6588, 0.4959, 0.9804], ["S", 0.6589, 0.495, 0.101], ["Mo", 0.9908, 0.3279, 0.0417], ["S", 0.6583, 0.9951, 0.9812], ["S", 0.66, 0.9971, 0.1018], ["Y", 0.3307, 0.4566, 0.4818], ["O", 0.645, 0.8514, 0.6149], ["Y", 0.3292, 0.1322, 0.4722], ["Y", 0.5494, 0.9158, 0.689], ["Si", 0.9926, 0.4273, 0.4563], ["O", 0.1623, 0.6201, 0.7533], ["O", 0.9301, 0.9855, 0.7834], ["O", 0.2512, 0.9122, 0.8375], ["Y", 0.881, 0.2335, 0.7056], ["Y", 0.5573, 0.5679, 0.3595], ["O", 0.4375, 0.822, 0.7935], ["Y", 0.6177, 0.0944, 0.4719], ["O", 0.4216, 0.4477, 0.85], ["O", 0.005, 0.4959, 0.399], ["O", 0.5454, 0.5395, 0.4482], ["O", 0.5597, 0.2585, 0.4605], ["O", 0.7359, 0.8379, 0.7053], ["O", 0.7574, 0.377, 0.5964], ["O", 0.6446, 0.3263, 0.8588], ["Y", 0.8937, 0.5568, 0.331], ["O", 0.4302, 0.3481, 0.338], ["Y", 0.4153, 0.6838, 0.6008], ["O", 0.4929, 0.3089, 0.7655], ["Y", 0.423, 0.8995, 0.8717], ["O", 0.7459, 0.6479, 0.2927], ["O", 0.1356, 0.5056, 0.4934], ["Y", 0.8721, 0.8936, 0.2994], ["Y", 0.9397, 0.7989, 0.5436], ["O", 0.3209, 0.8068, 0.3831], ["O", 0.9754, 0.7882, 0.3592], ["Y", 0.2779, 0.9419, 0.5819], ["O", 0.5834, 0.6732, 0.7929], ["Y", 0.2613, 0.8519, 0.7593], ["O", 0.222, 0.2487, 0.4452], ["O", 0.2773, 0.414, 0.754], ["O", 0.3788, 0.3313, 0.5435], ["O", 0.4529, 0.021, 0.3062], ["O", 0.1225, 0.0298, 0.2986], ["Y", 0.214, 0.2133, 0.3586], ["O", 0.7155, 0.6072, 0.5374], ["O", 0.9153, 0.9191, 0.2212], ["O", 0.1089, 0.3325, 0.3367], ["Y", 0.6427, 0.5189, 0.8292], ["Y", 0.7081, 0.908, 0.7972], ["O", 0.2131, 0.0778, 0.7498], ["Y", 0.3327, 0.7501, 0.4612], ["Y", 0.2318, 0.5757, 0.3435], ["Y", 0.2949, 0.2613, 0.8054], ["Y", 0.2173, 0.8899, 0.3363], ["O", 0.7062, 0.1363, 0.5511], ["O", 0.1449, 0.1149, 0.8657], ["Y", 0.6307, 0.1883, 0.7906], ["Y", 0.6508, 0.7548, 0.4789], ["O", 0.8892, 0.8672, 0.623], ["Y", 0.5588, 0.9035, 0.3546], ["O", 0.4156, 0.3672, 0.655], ["Y", 0.7168, 0.4879, 0.4646], ["O", 0.7768, 0.0158, 0.3198], ["O", 0.6568, 0.1264, 0.3902], ["O", 0.717, 0.138, 0.6463], ["Y", 0.5406, 0.5393, 0.7171], ["O", 0.4433, 0.6741, 0.5191], ["Y", 0.2066, 0.5075, 0.695], ["O", 0.0324, 0.2214, 0.5541], ["O", 0.9916, 0.0017, 0.4057], ["O", 0.3282, 0.6722, 0.8846], ["O", 0.6486, 0.6184, 0.6407], ["O", 0.9312, 0.2571, 0.4457], ["O", 0.7419, 0.7857, 0.3901], ["O", 0.4661, 0.6876, 0.3232], ["O", 0.7105, 0.0597, 0.745], ["Y", 0.0413, 0.9042, 0.8263], ["O", 0.4558, 0.0322, 0.7248], ["Y", 0.8444, 0.059, 0.5901], ["O", 0.3842, 0.9652, 0.5028], ["O", 0.3145, 0.0818, 0.39], ["Si", 0.6669, 0.2064, 0.5994], ["Y", 0.0156, 0.9729, 0.7042], ["O", 0.8897, 0.7473, 0.4593], ["Y", 0.875, 0.2305, 0.352], ["Y", 0.9292, 0.5597, 0.7324], ["O", 0.3778, 0.8474, 0.6262], ["O", 0.3261, 0.5723, 0.4162], ["Y", 0.2079, 0.2521, 0.6039], ["Y", 0.3888, 0.1723, 0.6935], ["O", 0.0815, 0.7194, 0.5714], ["Y", 0.3637, 0.5969, 0.8104], ["O", 0.2169, 0.485, 0.608], ["O", 0.7332, 0.5545, 0.7497], ["O", 0.8464, 0.716, 0.8614], ["O", 0.138, 0.0088, 0.5253], ["Si", 0.9046, 0.8308, 0.4058], ["Y", 0.0115, 0.1192, 0.4785], ["Si", 0.7299, 0.7864, 0.6464], ["O", 0.8841, 0.4439, 0.4955], ["O", 0.5048, 0.1703, 0.607], ["O", 0.0355, 0.7958, 0.7471], ["Y", 0.013, 0.4936, 0.5753], ["O", 0.4308, 0.667, 0.6888], ["O", 0.0087, 0.1598, 0.6635], ["O", 0.777, 0.3343, 0.314], ["O", 0.1158, 0.6718, 0.3059], ["O", 0.8351, 0.347, 0.7633], ["O", 0.2081, 0.0549, 0.6394], ["O", 0.5636, 0.8801, 0.4445], ["Y", 0.5763, 0.4277, 0.5895], ["O", 0.833, 0.9369, 0.5195], ["Y", 0.5639, 0.2498, 0.3582], ["O", 0.7083, 0.4818, 0.3822], ["O", 0.9868, 0.4533, 0.6674], ["O", 0.6349, 0.0385, 0.8484], ["H", 0.4813, 0.0357, 0.2704], ["H", 0.1253, 0.048, 0.2618], ["H", 0.7112, 0.6229, 0.2579], ["H", 0.8925, 0.9305, 0.1866], ["H", 0.8524, 0.7113, 0.8986], ["H", 0.2908, 0.6116, 0.9143], ["H", 0.6851, 0.313, 0.8897], ["H", 0.1735, 0.1307, 0.9014]]}, "structure_after_r2scan": {"lattice_angstrom": [[11.0, 0.0, 0.0], [-5.5, 9.526, 0.0], [0.0, 0.0, 25.8]], "sites_fractional": [["Mo", 0.1449, 0.6358, 0.0414], ["S", 0.8115, 0.3021, 0.9809], ["S", 0.8119, 0.3027, 0.102], ["Mo", 0.312, 0.9702, 0.0426], ["S", 0.9785, 0.6364, 0.9809], ["S", 0.9785, 0.6352, 0.1023], ["Mo", 0.145, 0.1363, 0.0421], ["S", 0.8127, 0.8032, 0.9817], ["S", 0.8118, 0.8023, 0.1026], ["Mo", 0.312, 0.4694, 0.0416], ["S", 0.9787, 0.1358, 0.9812], ["S", 0.9786, 0.1366, 0.1026], ["Mo", 0.4793, 0.8029, 0.0421], ["S", 0.145, 0.469, 0.981], ["S", 0.1451, 0.4694, 0.102], ["Mo", 0.4784, 0.3027, 0.0415], ["S", 0.1453, 0.9692, 0.982], ["S", 0.1447, 0.9696, 0.103], ["Mo", 0.6456, 0.636, 0.0418], ["S", 0.3116, 0.3025, 0.9811], ["S", 0.3123, 0.3033, 0.1023], ["Mo", 0.8124, 0.9696, 0.042], ["S", 0.4797, 0.6366, 0.9815], ["S", 0.4787, 0.6356, 0.1024], ["Mo", 0.6452, 0.1358, 0.0417], ["S", 0.3128, 0.8052, 0.9818], ["S", 0.3115, 0.8021, 0.1024], ["Mo", 0.8121, 0.4693, 0.0414], ["S", 0.4778, 0.135, 0.9811], ["S", 0.4795, 0.1371, 0.1025], ["Mo", 0.9786, 0.8023, 0.0422], ["S", 0.6451, 0.4695, 0.9809], ["S", 0.6455, 0.4692, 0.1021], ["Mo", 0.9785, 0.3024, 0.0415], ["S", 0.6456, 0.969, 0.9812], ["S", 0.6457, 0.9696, 0.1026], ["Y", 0.3395, 0.4722, 0.4833], ["O", 0.664, 0.8786, 0.6262], ["Y", 0.3418, 0.1507, 0.4745], ["Y", 0.5526, 0.9221, 0.6963], ["Si", 0.999, 0.4406, 0.4554], ["O", 0.1704, 0.6365, 0.7493], ["O", 0.9632, 0.0124, 0.7817], ["O", 0.2467, 0.8947, 0.8385], ["Y", 0.9164, 0.236, 0.7133], ["Y", 0.5591, 0.5828, 0.3621], ["O", 0.4397, 0.8309, 0.7864], ["Y", 0.6315, 0.1129, 0.4739], ["O", 0.3687, 0.431, 0.843], ["O", 0.0063, 0.5066, 0.398], ["O", 0.5564, 0.5552, 0.4504], ["O", 0.5714, 0.2748, 0.4614], ["O", 0.7587, 0.813, 0.7095], ["O", 0.7665, 0.3908, 0.5972], ["O", 0.5976, 0.289, 0.8538], ["Y", 0.899, 0.572, 0.3302], ["O", 0.435, 0.3633, 0.3401], ["Y", 0.4385, 0.6984, 0.6032], ["O", 0.4495, 0.3428, 0.7601], ["Y", 0.426, 0.8838, 0.8666], ["O", 0.7536, 0.6653, 0.2919], ["O", 0.1452, 0.5207, 0.4899], ["Y", 0.8774, 0.9093, 0.2994], ["Y", 0.9513, 0.8133, 0.5432], ["O", 0.3268, 0.8192, 0.3847], ["O", 0.9832, 0.806, 0.3582], ["Y", 0.2938, 0.9469, 0.584], ["O", 0.5635, 0.657, 0.7881], ["Y", 0.2649, 0.8684, 0.7568], ["O", 0.2287, 0.2636, 0.4469], ["O", 0.1882, 0.3832, 0.7496], ["O", 0.3906, 0.3362, 0.5403], ["O", 0.4599, 0.0363, 0.3074], ["O", 0.127, 0.0452, 0.298], ["Y", 0.2194, 0.2276, 0.3607], ["O", 0.7325, 0.6201, 0.5371], ["O", 0.9053, 0.94, 0.218], ["O", 0.116, 0.3485, 0.3385], ["Y", 0.5866, 0.4833, 0.8236], ["Y", 0.7282, 0.8858, 0.7971], ["O", 0.2233, 0.0638, 0.751], ["Y", 0.344, 0.7652, 0.4626], ["Y", 0.2408, 0.5916, 0.3444], ["Y", 0.2345, 0.2456, 0.7975], ["Y", 0.2256, 0.905, 0.338], ["O", 0.7135, 0.147, 0.5554], ["O", 0.1483, 0.1009, 0.8683], ["Y", 0.658, 0.1682, 0.7952], ["Y", 0.6621, 0.7717, 0.4793], ["O", 0.8981, 0.8655, 0.6225], ["Y", 0.5671, 0.9199, 0.3562], ["O", 0.4178, 0.3688, 0.6504], ["Y", 0.7285, 0.5042, 0.4638], ["O", 0.7836, 0.0314, 0.3197], ["O", 0.6653, 0.1424, 0.3913], ["O", 0.7424, 0.1621, 0.6521], ["Y", 0.5531, 0.548, 0.7118], ["O", 0.4577, 0.6919, 0.5208], ["Y", 0.2023, 0.5216, 0.6869], ["O", 0.0464, 0.2371, 0.5554], ["O", 0.9992, 0.0195, 0.4062], ["O", 0.3291, 0.6609, 0.8777], ["O", 0.6352, 0.6318, 0.632], ["O", 0.9355, 0.2696, 0.4458], ["O", 0.75, 0.8017, 0.3899], ["O", 0.4738, 0.7055, 0.3229], ["O", 0.7341, 0.0494, 0.7469], ["Y", 0.0433, 0.897, 0.8254], ["O", 0.4859, 0.0631, 0.7331], ["Y", 0.8561, 0.0766, 0.5929], ["O", 0.3956, 0.9803, 0.5042], ["O", 0.3209, 0.0966, 0.3914], ["Si", 0.6828, 0.2209, 0.6053], ["Y", 0.0266, 0.9665, 0.7017], ["O", 0.9029, 0.7664, 0.4585], ["Y", 0.8816, 0.247, 0.3522], ["Y", 0.928, 0.5489, 0.7368], ["O", 0.3897, 0.8563, 0.6329], ["O", 0.3453, 0.5891, 0.4158], ["Y", 0.2144, 0.225, 0.5982], ["Y", 0.4034, 0.1867, 0.6959], ["O", 0.0949, 0.7362, 0.5695], ["Y", 0.3399, 0.5925, 0.7968], ["O", 0.2237, 0.5271, 0.602], ["O", 0.7227, 0.5276, 0.7515], ["O", 0.8129, 0.7512, 0.8525], ["O", 0.1565, 0.0385, 0.5342], ["Si", 0.9134, 0.8486, 0.4052], ["Y", 0.0176, 0.1373, 0.4794], ["Si", 0.7421, 0.7943, 0.6473], ["O", 0.8917, 0.4555, 0.4955], ["O", 0.5186, 0.1798, 0.6132], ["O", 0.0297, 0.7888, 0.7495], ["Y", 0.0209, 0.5086, 0.5736], ["O", 0.4331, 0.6667, 0.6934], ["O", 0.0163, 0.1483, 0.6608], ["O", 0.7821, 0.3488, 0.3139], ["O", 0.1239, 0.6869, 0.3067], ["O", 0.8558, 0.3413, 0.7714], ["O", 0.2218, 0.0487, 0.6436], ["O", 0.5742, 0.8971, 0.4454], ["Y", 0.5845, 0.4354, 0.5864], ["O", 0.8431, 0.9516, 0.5216], ["Y", 0.5707, 0.2654, 0.3596], ["O", 0.7137, 0.4977, 0.3814], ["O", 0.982, 0.4504, 0.6699], ["O", 0.6478, 0.0108, 0.851], ["H", 0.4924, 0.0515, 0.2721], ["H", 0.1394, 0.0727, 0.262], ["H", 0.7139, 0.6382, 0.2577], ["H", 0.8608, 0.9811, 0.1982], ["H", 0.8072, 0.761, 0.8895], ["H", 0.3183, 0.5852, 0.8996], ["H", 0.6271, 0.2877, 0.8888], ["H", 0.2233, 0.1194, 0.8922]]}, "definitions": "The barrier for holes is the channel's valence edge less the insulator's, and that for electrons is the insulator's conduction edge less the channel's. By our own rule, the glass's valence edge passes over one filled level for every 20 anions, which in oxides usually puts it 0.2 to 0.7 eV under the highest, and with nitrogen can put it further. Its conduction edge passes over up to as many empty levels that are spread over fewer than ten atoms.", "run_times": ["r²SCAN and HSE06 on the channel in our DFT code, 2 runs (3 to 12 atoms): 8 to 30 s each on 16 vCPUs (AMD EPYC, Intel Xeon).", "melt, quench and vibrations of the glass with PET-MAD, 6 runs (102 atoms): 940 to 2,115 s each on 4 vCPUs (AMD EPYC, Intel Xeon).", "r²SCAN relaxation of the glass in our DFT code, 6 runs (102 atoms): 167 to 469 s each on 16 vCPUs (AMD EPYC, Intel Xeon).", "levels of the glass in our DFT code, once with HSE06 and twice with dielectric-dependent PBE0, 6 runs (102 atoms): 212 to 444 s each on 16 vCPUs (AMD EPYC, Intel Xeon).", "melt and quench of the film with PET-MAD, 16 runs (119 atoms): 603 to 2,166 s each on 4 vCPUs (AMD EPYC, Intel Xeon).", "relaxation of the sheet on the film with PET-MAD and D3, 16 runs (155 atoms): 311 to 675 s each on 4 vCPUs (AMD EPYC).", "r²SCAN+rVV10 relaxation of the stack in our DFT code, 16 runs (155 atoms): 56 to 250 s each on 16 vCPUs (AMD EPYC, Intel Xeon)."]}